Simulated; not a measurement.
{"formula": "Ag3NbS4", "space_group": "P-43m", "property": "point defect", "of": {"defect": "W on Nb's site"}, "method": {"name": "r²SCAN+rVV10 supercell at one k-point, searched from several starting structures in PBEsol, corrected for its size, and set against HSE06's band edges", "program": "VASP 6.6.1, with our DFT code for the band edges and the permittivity, and pydefect 0.10.1 for the correction"}, "notes": ["Charges from +1 to −1 were calculated, in a supercell of 48 atoms whose images lie 10.4 Å apart. There, at one mean-value k-point, away from Γ, VASP relaxed ten defect structures with PBEsol, and then, with r²SCAN+rVV10, the best at each charge that the defect held. A relaxation stops, often at its first step in the second functional, once it is predicted to gain under 4 meV more in the first or 8 meV in the second, and that gain is counted. One that runs out of steps may have up to 50 meV left. The size correction (after Kumagai and Oba) uses a static permittivity of 5.2.", "Where W has a partly filled d or f shell, its levels are less sure, since r²SCAN misplaces such a shell.", "Spin–orbit coupling is left out, though it is strong in the 5d shell of W, so any level or spin that involves that shell is less sure.", "The remaining notes are on the crystal's structure and ground state.", "r²SCAN+rVV10 puts Cu's and Ag's filled d levels too high, so such a compound's gap is typically 0.6 to 1.1 eV too narrow, and can close."], "caution": "Some of these results are doubtful; see the notes after them.", "values": {"host_band_gap_eV": 2.56, "stable_charges": [1, 0, -1], "transition_levels": [{"charges": "+1/0", "above_valence_band_eV": 1.28, "below_conduction_band_eV": 1.28}, {"charges": "0/-1", "above_valence_band_eV": 2.29, "below_conduction_band_eV": 0.27}], "formation_energy_with_fermi_level_at_valence_band_top_eV": {"+1": 0.38, "0": 1.66, "-1": 3.95}, "formation_energy_with_fermi_level_in_mid_gap_eV": 1.66, "growth_for_these_energies": {"favours_the_defect": "most", "chemical_potentials_from_elements_at_0_K_eV": {"W": -2.59, "Nb": -3.7}, "in_equilibrium_with": ["the phases into which the crystal would decompose, in its place", "solid Ag₂S from the Materials Project", "solid AgNbS₃ (structure by analogy)", "solid AgS₂ (structure by analogy)", "solid WS₂ from the Materials Project"]}, "unpaired_electrons": {"+1": 0, "0": 1, "-1": 2}, "capture_of_a_carrier": {"charge_before": 0, "captures": "hole", "zero_phonon_line_eV": 1.28, "relaxation_energy_eV": 0.08, "mean_phonon_energy_meV": null, "huang_rhys_factor": null, "classical_barrier_to_nonradiative_capture_eV": null, "emission_peak_if_radiative_eV": 1.2, "emission_width_at_300_K_eV": 0.15}}, "structure": {"cell": {"a": 5.988}, "sites": [["Ag", "3c", 0, 0.5, 0.5], ["Nb", "1b", 0.5, 0.5, 0.5], ["S", "4e", 0.2741, 0.2741, 0.2741]], "relaxed_in": "r²SCAN+rVV10", "starting_structure": "a calculated one, made by putting other elements into a structure from the Materials Project or the Crystallography Open Database and relaxing it with the learned potential PET-OMat"}, "ground_state": {"method": "r²SCAN+rVV10", "program": "our DFT code", "energy_above_hull_meV_per_atom": 41, "magnetic_order": "none"}, "notes_on_the_results": {"notes": ["Aligned by the mean electrostatic potential, HSE06's valence-band top lies 0.41 eV below r²SCAN+rVV10's, and its conduction-band bottom 0.31 eV above r²SCAN+rVV10's, whose gap is 1.84 eV with the supercell's settings. Unless it is said below, a deep level stays put while those edges move, so its depth changes by that edge's shift.", "At a charge of +1, it has 4 S at 2.28 Å, where Nb had 4 S at 2.34 Å. At a charge of 0, with one unpaired electron and 82% of the atoms' spin on one W, it has 4 S at 2.31 Å, where Nb had 4 S at 2.34 Å. At a charge of −1, with two unpaired electrons and 75% of the atoms' spin on one W, it has 4 S at 2.34 Å, where Nb had 4 S at 2.34 Å.", "These energies put the crystal 41 meV per atom above its competing phases of other formulas, so it is taken as level with them, which narrows the chemical potentials' range or fixes them.", "At a charge of 0 the defect can capture a hole from the valence-band top, which frees 1.28 eV. The atoms then move, by 0.6 amu^½ Å in mass-weighted distance, and give 0.08 eV to phonons, so the emission peaks at 1.20 eV. Of that relaxation, 0.02 eV is the correction for the cell's size, mostly for the ions' polarisation beyond it. The motion and its forces are only those within the cell. They relax too little within the cell for the phonons' energy to be told from noise, but by a classical estimate the band is 0.15 eV wide at half its height at 300 K. As it came, that energy is 47 meV, for a Huang–Rhys factor of 1.7, which is only for information. The two states' parabolas cross 4.5 eV up, which is the classical barrier to capture without light. Any error in HSE06's gap passes into these energies. This isn't the light of a transition within W's own d or f shells, which wasn't calculated. With so little relaxation the barrier can't be told from noise either. In our tests in GaN, this method's emission peaks were 0.15 to 0.9 eV too low.", "The level (0/−1) lies inside r²SCAN's own conduction band, and would leave the gap if it moved with that edge to HSE06's. Each charge's spin was chosen at a k-point that splits degenerate levels, and in PBEsol unless another came close there, so a higher one may be the true one. Only the nearest neighbours are listed, so longer bonds may be left out. HSE06 often makes so wide a gap too narrow, by a few tenths of an eV or, in the widest, by over 2 eV, so levels may lie further from one edge or both than is given, and one just inside the true gap may be missed. The edges' error also passes into the formation energies of charged states, and of those with a shallow or localised carrier."], "on_the_method": {"known_error": "Twenty donors' levels were 0.15 eV from measured ones on average, but the seven deeper than 0.1 eV were 0.4 off and the worst 1.4; formation energies were 0.5 eV off for Schottky and Frenkel pairs, nearly all in halides, and a like calculation of neutral oxygen vacancies was 0.8 eV off."}}, "run_times": {"this_property": ["Our DFT code, r²SCAN single point, 2 runs (8 atoms): 8 s (54 k-points) and 12 s (256 k-points) on 4 vCPUs (AMD EPYC).", "Our DFT code, r²SCAN single point with band energies, 2 runs (8 atoms, 54 k-points): 11 s (bands at 19 k-points) and 13 s (bands at 13 k-points) on 4 vCPUs (AMD EPYC).", "Our DFT code, HSE06 single point with band energies (8 atoms, 54 k-points, bands at 2 k-points): 43 s on 16 vCPUs (AMD EPYC).", "Our DFT code, r²SCAN single point with band energies (8 atoms, 5×5×5 k-mesh, bands at 4 k-points): 6 s on 4 vCPUs (Intel Xeon).", "Our DFT code, r²SCAN DFPT Γ-point phonons, permittivity and Born charges with their ground state (8 atoms, 5×5×5 k-mesh, further k-points of its own for the field's response): 26 s on 16 vCPUs (AMD EPYC).", "pydefect, finite-size charge corrections, 12 runs: 2 to 3 s each on 4 vCPUs (AMD EPYC), summing to 33 s.", "Its runs, timed or not, include those on the perfect crystal, and any on an element, but not those behind its hull of competing phases."]}}